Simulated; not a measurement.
{"formula": "GeO2", "space_group": "P4_12_12", "property": "Bader charges", "method": {"name": "r²SCAN, with Bader's analysis of the density", "program": "our DFT code", "known_error": "In our tests on over 100 crystals, our DFT code's and VASP's mean charges of an element differed by 0.01 e in the median, and by about 0.3 e at most, in perchlorates, where our DFT code's match a calculation with all the electrons."}, "notes": ["A Bader charge is not an oxidation state: in a salt it's usually smaller, and in an alloy it also counts how the atoms share the space.", "Our own script averages the atoms' charges, and gives any maximum of the density on a bond between two like atoms of a non-metal or metalloid to those atoms.", "The remaining notes are on the crystal's structure and ground state.", "The gap in r²SCAN is typically 20 to 30% too narrow, by our tests."], "values": {"mean_charges_e": {"Ge": 2.55, "O": -1.27}, "mean_basin_volumes_Å3": {"Ge": 7.8, "O": 18.1}}, "structure": {"cell": {"a": 4.982, "c": 7.114}, "sites": [["Ge", "4a", 0.1744, 0.1744, 0], ["O", "8b", 0.1668, 0.7741, 0.4571]], "relaxed_in": "r²SCAN", "starting_structure": "a calculated one from the Materials Project"}, "ground_state": {"method": "r²SCAN", "program": "our DFT code", "energy_above_hull_meV_per_atom": 72, "magnetic_order": "none"}, "notes_on_the_results": {"notes": ["The remaining notes are on the crystal's structure and ground state.", "The crystal lies 72 meV per atom above another structure of this formula, one from the Materials Project in space group P4_2/mnm."]}, "run_times": {"this_property": ["Our DFT code, r²SCAN single point with Bader charges (12 atoms, 216 k-points): 13 s on 4 vCPUs (AMD EPYC)."]}}